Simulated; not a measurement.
{"material": "amorphous Hf₀.₇Tm₀.₃O₁.₈₅ on InGaAs₂", "family": "amorphous insulators on silicon, germanium and other cubic channels", "design": {"channel": "InGaAs2", "host": "Hf", "guest": "Tm", "share": 0.3, "nitrogen": 0}, "what": "one periodic stack of amorphous Hf₀.₇Tm₀.₃O₁.₈₅ and InGaAs₂(001), with two interfaces", "formula": "Ga24Hf33In24Tm14As40O99", "method": "A stack is periodic, with two abrupt interfaces on InGaAs₂(001), and has no native oxide, interlayer, hydrogen or fixed charge. Both of the channel's faces end in Ga and In. The insulator has just enough extra anions to take the electrons of the faces' cut bonds. The channel is an unstrained, ordered cell of eight atoms, and not a random alloy. The insulator was melted and quenched between the faces by the learned potential PET-MAD, with every mass set to 25 u, under restraints that keep the channel whole, its back bonds free of anions, the anions apart and the film unpolarised. Then r²SCAN relaxed it for up to about eight steps at one k-point, with the channel's inner planes held, and lined up the two sides by the potentials at their atoms. The insulator's edges are medians over 6 cells of the glass alone, which PET-MAD quenched and r²SCAN relaxed. They are from PBE0 with 1/ε∞ of exact exchange, in one snapshot of PET-MAD's zero-point and 300 K vibrations. The channel's edges are HSE06's at r²SCAN's lattice, with the valence edge raised as spin–orbit coupling raises r²SCAN's. The code is our DFT code, but for the channel's lattice and spin–orbit shift and the glass's ε∞, which are VASP's.", "check_against_measurements": {"summary": "This method failed its check, against internal photoemission from one group on 12 channels and photoemission from seven groups on silicon. Between channels, a change in the insulator's conduction edge over the channel's valence edge was 0.68 eV off (root mean square), where 0.5 was allowed and predicting no change gives 0.70. A change of insulator was 0.69 eV off for electrons, against 0.64, and 0.87 for holes, against 0.92. Without silica, both were about twice as far off as predicting no change. Against internal photoemission, the conduction edges of insulators other than silica lay 0.5 eV too low on silicon, on average, and 0.5 eV too high on germanium. Barriers for holes were 0.7 eV too high on average, and Al₂O₃'s and HfO₂'s on silicon 0.9 to 2.3 eV too high. Nine of the alloy channels weren't compared, SiGe among them. The channel's gap, which the barrier for electrons subtracts, is unchecked, as are the density, the permittivity and the bonds.", "properties": {}}, "known_limit": "Where our DFT code holds a lanthanide's 4f shell in the core, it uses pslibrary's PAW files with an added f projector. That projector was set by agreement with VASP, so a repeat in VASP isn't wholly independent.", "caveats": ["The potential feels no long-range field, and it sets where the ions near the interface end up, and so the interface's dipole. Melting eight pairs again in r²SCAN moved their mean barriers by up to 0.7 eV, and the standard errors leave that out.", "A stack has a gap if r²SCAN gives it over 0.3 eV at its one k-point. The others are averaged in, and the mean is unsound if they are the majority.", "The learned potential treated Tm as Lu. DFT has Tm with its 4f shell in the core, so the edges leave out any 4f levels.", "By our own rule, a cell is partly crystallised if its cations' strongest Bragg peak is over half a perfect crystal's. Glassy ones have 0.15 to 0.4 of it, and some lie between.", "The hybrid's gaps of these glasses can miss those of real films by about 2 eV either way. Silica's is 9.9 eV against a measured 8.9 (Afanas'ev and Stesmans, 2000)."], "against_photoemission": "This very pair wasn't compared. In the check's HfO₂ on InGaAs₂, the insulator's conduction edge over the channel's valence edge is within 0.1 eV of one group's measured value, and the barrier for holes is 0.55 eV above what follows from that group's gap of the insulator. This design may miss by another amount.", "this_stack": {"electron_barrier_ev": 2.855, "hole_barrier_ev": 2.719, "r2scan_gap_at_one_k_point_ev": 1.584}, "mean_of_all_stacks": {"electron_barrier_ev": 3.047, "hole_barrier_ev": 2.526, "percent_with_a_gap": 100.0}, "partly_crystallised": false, "strongest_bragg_peak_of_the_cations": 0.19, "mean_atom_of_the_channel_faces": {"bonds_to_insulator_anions": 2.125, "bonds_to_insulator_cations": 0.125, "bonds_along_the_face": 0.0, "share_with_under_four_bonds": 0.0}, "largest_force_left_ev_angstrom": 0.313, "quench_ps": 14.1, "structure_from_learned_potential": {"lattice_angstrom": [[11.782, 0.0, 0.0], [0.0, 11.782, 0.0], [0.0, 0.0, 31.692]], "sites_fractional": [["Ga", 0.0122, 0.0245, 0.4586], ["In", 0.233, 0.2408, 0.4666], ["Ga", 0.0244, 0.5325, 0.4517], ["In", 0.247, 0.763, 0.4565], ["Ga", 0.4711, 0.9896, 0.4626], ["In", 0.7426, 0.2644, 0.4735], ["Ga", 0.5327, 0.527, 0.4599], ["In", 0.7326, 0.7458, 0.4668], ["As", 0.1185, 0.3752, 0.4168], ["As", 0.3857, 0.1393, 0.4193], ["As", 0.107, 0.884, 0.4139], ["As", 0.3931, 0.6331, 0.418], ["As", 0.6224, 0.3774, 0.4176], ["As", 0.8785, 0.1448, 0.421], ["As", 0.6116, 0.8816, 0.4202], ["As", 0.8793, 0.6408, 0.4161], ["Ga", 0.999, 0.2518, 0.3711], ["In", 0.2545, 0.0069, 0.3718], ["Ga", 0.9987, 0.7542, 0.3693], ["In", 0.2577, 0.5036, 0.3722], ["Ga", 0.5043, 0.2558, 0.3715], ["In", 0.7528, 0.006, 0.3739], ["Ga", 0.5043, 0.7552, 0.371], ["In", 0.7538, 0.5027, 0.371], ["As", 0.1151, 0.125, 0.3253], ["As", 0.385, 0.375, 0.3253], ["As", 0.1151, 0.625, 0.3253], ["As", 0.385, 0.875, 0.3253], ["As", 0.6151, 0.125, 0.3253], ["As", 0.885, 0.375, 0.3253], ["As", 0.6151, 0.625, 0.3253], ["As", 0.885, 0.875, 0.3253], ["Ga", 0.0, 0.0, 0.2788], ["In", 0.25, 0.25, 0.2788], ["Ga", 0.0, 0.5, 0.2788], ["In", 0.25, 0.75, 0.2788], ["Ga", 0.5, 0.0, 0.2788], ["In", 0.75, 0.25, 0.2788], ["Ga", 0.5, 0.5, 0.2788], ["In", 0.75, 0.75, 0.2788], ["As", 0.1151, 0.375, 0.2323], ["As", 0.385, 0.125, 0.2323], ["As", 0.1151, 0.875, 0.2323], ["As", 0.385, 0.625, 0.2323], ["As", 0.6151, 0.375, 0.2323], ["As", 0.885, 0.125, 0.2323], ["As", 0.6151, 0.875, 0.2323], ["As", 0.885, 0.625, 0.2323], ["Ga", 0.0, 0.25, 0.1859], ["In", 0.25, 0.0, 0.1859], ["Ga", 0.0, 0.75, 0.1859], ["In", 0.25, 0.5, 0.1859], ["Ga", 0.5, 0.25, 0.1859], ["In", 0.75, 0.0, 0.1859], ["Ga", 0.5, 0.75, 0.1859], ["In", 0.75, 0.5, 0.1859], ["As", 0.1151, 0.125, 0.1394], ["As", 0.385, 0.375, 0.1394], ["As", 0.1151, 0.625, 0.1394], ["As", 0.385, 0.875, 0.1394], ["As", 0.6151, 0.125, 0.1394], ["As", 0.885, 0.375, 0.1394], ["As", 0.6151, 0.625, 0.1394], ["As", 0.885, 0.875, 0.1394], ["Ga", 0.0026, 0.998, 0.092], ["In", 0.2404, 0.2574, 0.0931], ["Ga", 0.998, 0.508, 0.094], ["In", 0.2524, 0.7465, 0.0931], ["Ga", 0.5033, 0.0011, 0.0908], ["In", 0.7492, 0.2454, 0.0932], ["Ga", 0.494, 0.5118, 0.0938], ["In", 0.7434, 0.7559, 0.0917], ["As", 0.1185, 0.3996, 0.0478], ["As", 0.3701, 0.121, 0.049], ["As", 0.114, 0.8601, 0.0451], ["As", 0.3975, 0.6471, 0.0427], ["As", 0.6066, 0.3792, 0.0526], ["As", 0.8825, 0.1183, 0.0458], ["As", 0.6348, 0.8893, 0.0397], ["As", 0.8851, 0.6332, 0.046], ["Ga", 0.9843, 0.2741, 0.0114], ["In", 0.2637, 0.9687, 0.0009], ["Ga", 0.0015, 0.7386, 0.9924], ["In", 0.2782, 0.5044, 0.0001], ["Ga", 0.4711, 0.2727, 0.0107], ["In", 0.8122, 0.9699, 0.9863], ["Ga", 0.5075, 0.7918, 0.9896], ["In", 0.7582, 0.4857, 0.01], ["O", 0.8895, 0.0519, 0.9283], ["O", 0.0212, 0.4373, 0.8191], ["O", 0.7089, 0.498, 0.9453], ["Hf", 0.1765, 0.1695, 0.9307], ["Hf", 0.5669, 0.1134, 0.5574], ["O", 0.4903, 0.4553, 0.5101], ["O", 0.2474, 0.6824, 0.6289], ["O", 0.2662, 0.286, 0.5297], ["O", 0.4107, 0.8047, 0.5716], ["Tm", 0.5742, 0.952, 0.8374], ["O", 0.2073, 0.7865, 0.526], ["O", 0.6823, 0.0209, 0.5896], ["O", 0.804, 0.2304, 0.6581], ["O", 0.4219, 0.9205, 0.9678], ["O", 0.2704, 0.1142, 0.6558], ["O", 0.0418, 0.5454, 0.586], ["O", 0.4403, 0.8324, 0.8361], ["Hf", 0.1136, 0.8996, 0.8029], ["Hf", 0.9579, 0.3478, 0.7683], ["O", 0.8132, 0.8046, 0.6115], ["Hf", 0.3594, 0.3636, 0.7866], ["Tm", 0.2011, 0.5116, 0.6193], ["O", 0.3097, 0.7734, 0.7129], ["O", 0.5274, 0.3949, 0.8956], ["O", 0.6471, 0.4292, 0.6916], ["O", 0.1074, 0.1988, 0.6058], ["Hf", 0.1597, 0.7705, 0.6812], ["O", 0.9492, 0.2313, 0.8178], ["Tm", 0.6474, 0.5115, 0.5496], ["Hf", 0.6199, 0.2824, 0.8607], ["Tm", 0.116, 0.2842, 0.842], ["Tm", 0.3503, 0.3673, 0.9109], ["O", 0.9142, 0.6879, 0.818], ["Tm", 0.6808, 0.9111, 0.6388], ["O", 0.0717, 0.6369, 0.9578], ["Tm", 0.0357, 0.9524, 0.9059], ["Tm", 0.1014, 0.5947, 0.796], ["O", 0.4563, 0.4554, 0.7428], ["O", 0.7427, 0.9203, 0.8649], ["O", 0.1096, 0.4028, 0.6613], ["O", 0.0471, 0.1141, 0.6847], ["O", 0.513, 0.0097, 0.7808], ["O", 0.8113, 0.5553, 0.5748], ["Hf", 0.5797, 0.5713, 0.9072], ["Tm", 0.1939, 0.1265, 0.7397], ["Hf", 0.0553, 0.1219, 0.5454], ["O", 0.4981, 0.5715, 0.5946], ["Hf", 0.886, 0.8898, 0.5582], ["O", 0.0393, 0.0427, 0.7677], ["O", 0.2227, 0.7558, 0.7973], ["O", 0.853, 0.1444, 0.7436], ["O", 0.3657, 0.0078, 0.7179], ["Hf", 0.9087, 0.6579, 0.6099], ["O", 0.1757, 0.0012, 0.9458], ["O", 0.3549, 0.2245, 0.7494], ["Hf", 0.7735, 0.4025, 0.649], ["Hf", 0.1165, 0.639, 0.5352], ["O", 0.7681, 0.3893, 0.5201], ["O", 0.2721, 0.5237, 0.9344], ["O", 0.0282, 0.6726, 0.6572], ["Tm", 0.8125, 0.531, 0.8236], ["O", 0.65, 0.4048, 0.6081], ["O", 0.8577, 0.5499, 0.6604], ["O", 0.5417, 0.6894, 0.9486], ["O", 0.4721, 0.2598, 0.568], ["O", 0.5334, 0.3261, 0.8059], ["O", 0.4338, 0.0532, 0.602], ["O", 0.2437, 0.9942, 0.7873], ["O", 0.0634, 0.8336, 0.7415], ["Hf", 0.8168, 0.3849, 0.9218], ["Hf", 0.4162, 0.706, 0.6217], ["O", 0.2502, 0.897, 0.6426], ["O", 0.8436, 0.9254, 0.7682], ["O", 0.7303, 0.2373, 0.9114], ["O", 0.1688, 0.6037, 0.7113], ["O", 0.6559, 0.9949, 0.9446], ["Hf", 0.0043, 0.2677, 0.6524], ["O", 0.1287, 0.2758, 0.7686], ["O", 0.2638, 0.5055, 0.7787], ["O", 0.9348, 0.8525, 0.9614], ["Hf", 0.372, 0.4054, 0.5492], ["O", 0.8729, 0.3577, 0.9822], ["O", 0.9353, 0.3603, 0.7022], ["O", 0.4536, 0.6144, 0.8641], ["O", 0.6502, 0.5553, 0.7869], ["O", 0.6394, 0.6105, 0.4903], ["O", 0.251, 0.5336, 0.5529], ["O", 0.6566, 0.8084, 0.8029], ["Hf", 0.126, 0.023, 0.6331], ["O", 0.3475, 0.8978, 0.477], ["O", 0.9445, 0.4715, 0.8999], ["O", 0.9929, 0.521, 0.5086], ["Hf", 0.8222, 0.8283, 0.819], ["Tm", 0.3707, 0.8679, 0.7682], ["Hf", 0.4872, 0.12, 0.7379], ["Hf", 0.6263, 0.4065, 0.7551], ["O", 0.4641, 0.0185, 0.521], ["O", 0.989, 0.753, 0.561], ["O", 0.213, 0.0362, 0.5682], ["O", 0.096, 0.1258, 0.8791], ["O", 0.5073, 0.8364, 0.6496], ["O", 0.3392, 0.3851, 0.614], ["O", 0.1417, 0.6248, 0.4718], ["O", 0.9733, 0.5279, 0.7523], ["Tm", 0.2877, 0.7367, 0.8599], ["Hf", 0.012, 0.5255, 0.6929], ["O", 0.6222, 0.2283, 0.7348], ["O", 0.553, 0.1046, 0.8812], ["O", 0.3495, 0.1746, 0.9268], ["O", 0.3767, 0.3648, 0.9807], ["O", 0.157, 0.6056, 0.8622], ["Tm", 0.5007, 0.4447, 0.6454], ["Hf", 0.5552, 0.6764, 0.8165], ["O", 0.9132, 0.3571, 0.6104], ["O", 0.9558, 0.947, 0.8377], ["O", 0.1293, 0.108, 0.486], ["O", 0.0866, 0.2051, 0.9788], ["O", 0.3026, 0.3241, 0.843], ["O", 0.988, 0.0144, 0.5918], ["Hf", 0.3441, 0.6021, 0.7311], ["Hf", 0.3218, 0.913, 0.5408], ["Hf", 0.747, 0.0684, 0.8991], ["O", 0.156, 0.8629, 0.8651], ["O", 0.5713, 0.056, 0.6838], ["Hf", 0.3973, 0.9773, 0.6563], ["O", 0.791, 0.388, 0.7765], ["O", 0.9784, 0.2651, 0.5324], ["O", 0.413, 0.5821, 0.6726], ["O", 0.6828, 0.6358, 0.8643], ["Hf", 0.8802, 0.088, 0.803], ["O", 0.7377, 0.4027, 0.862], ["Hf", 0.1062, 0.525, 0.9128], ["Hf", 0.7346, 0.1331, 0.6994], ["Tm", 0.3093, 0.19, 0.5955], ["O", 0.7803, 0.8311, 0.5186], ["Hf", 0.492, 0.0724, 0.9407], ["O", 0.1568, 0.3446, 0.9073], ["Hf", 0.9164, 0.4168, 0.5495], ["O", 0.4484, 0.6913, 0.7679], ["O", 0.653, 0.1545, 0.5082], ["O", 0.0434, 0.9007, 0.6666], ["Hf", 0.957, 0.9644, 0.7183], ["O", 0.9576, 0.9989, 0.5134], ["O", 0.5547, 0.1875, 0.9747], ["O", 0.7341, 0.1331, 0.8344], ["O", 0.8022, 0.98, 0.6836]]}, "structure_after_r2scan": {"lattice_angstrom": [[11.782, 0.0, 0.0], [0.0, 11.782, 0.0], [0.0, 0.0, 31.692]], "sites_fractional": [["Ga", 0.011, 0.0145, 0.46], ["In", 0.236, 0.2298, 0.4667], ["Ga", 0.031, 0.5303, 0.4573], ["In", 0.25, 0.7618, 0.4607], ["Ga", 0.4751, 0.9846, 0.4609], ["In", 0.749, 0.2536, 0.4711], ["Ga", 0.5347, 0.5171, 0.4581], ["In", 0.7347, 0.7368, 0.4666], ["As", 0.12, 0.3724, 0.4194], ["As", 0.3882, 0.1343, 0.4182], ["As", 0.1088, 0.8773, 0.4152], ["As", 0.3925, 0.6298, 0.4196], ["As", 0.625, 0.3691, 0.4161], ["As", 0.8839, 0.1378, 0.4202], ["As", 0.6139, 0.8741, 0.4196], ["As", 0.8852, 0.6335, 0.4182], ["Ga", 0.0011, 0.2527, 0.3714], ["In", 0.252, 0.0039, 0.3724], ["Ga", 0.9983, 0.7513, 0.3702], ["In", 0.2558, 0.502, 0.3733], ["Ga", 0.5033, 0.2535, 0.3705], ["In", 0.7519, 0.0033, 0.3739], ["Ga", 0.5018, 0.7516, 0.3713], ["In", 0.7551, 0.5021, 0.3717], ["As", 0.1151, 0.125, 0.3253], ["As", 0.385, 0.375, 0.3253], ["As", 0.1151, 0.625, 0.3253], ["As", 0.385, 0.875, 0.3253], ["As", 0.6151, 0.125, 0.3253], ["As", 0.885, 0.375, 0.3253], ["As", 0.6151, 0.625, 0.3253], ["As", 0.885, 0.875, 0.3253], ["Ga", 0.0, 0.0, 0.2788], ["In", 0.25, 0.25, 0.2788], ["Ga", 0.0, 0.5, 0.2788], ["In", 0.25, 0.75, 0.2788], ["Ga", 0.5, 0.0, 0.2788], ["In", 0.75, 0.25, 0.2788], ["Ga", 0.5, 0.5, 0.2788], ["In", 0.75, 0.75, 0.2788], ["As", 0.1151, 0.375, 0.2323], ["As", 0.385, 0.125, 0.2323], ["As", 0.1151, 0.875, 0.2323], ["As", 0.385, 0.625, 0.2323], ["As", 0.6151, 0.375, 0.2323], ["As", 0.885, 0.125, 0.2323], ["As", 0.6151, 0.875, 0.2323], ["As", 0.885, 0.625, 0.2323], ["Ga", 0.0, 0.25, 0.1859], ["In", 0.25, 0.0, 0.1859], ["Ga", 0.0, 0.75, 0.1859], ["In", 0.25, 0.5, 0.1859], ["Ga", 0.5, 0.25, 0.1859], ["In", 0.75, 0.0, 0.1859], ["Ga", 0.5, 0.75, 0.1859], ["In", 0.75, 0.5, 0.1859], ["As", 0.1151, 0.125, 0.1394], ["As", 0.385, 0.375, 0.1394], ["As", 0.1151, 0.625, 0.1394], ["As", 0.385, 0.875, 0.1394], ["As", 0.6151, 0.125, 0.1394], ["As", 0.885, 0.375, 0.1394], ["As", 0.6151, 0.625, 0.1394], ["As", 0.885, 0.875, 0.1394], ["Ga", 0.0026, 0.9966, 0.0922], ["In", 0.2416, 0.2554, 0.0928], ["Ga", 0.0011, 0.5046, 0.0938], ["In", 0.2539, 0.7444, 0.093], ["Ga", 0.5032, 0.0006, 0.0905], ["In", 0.7503, 0.2433, 0.093], ["Ga", 0.4974, 0.5082, 0.0934], ["In", 0.7444, 0.7536, 0.0922], ["As", 0.1213, 0.3966, 0.046], ["As", 0.3696, 0.1188, 0.0479], ["As", 0.1115, 0.8555, 0.0457], ["As", 0.3997, 0.6425, 0.0427], ["As", 0.6068, 0.3743, 0.051], ["As", 0.8805, 0.112, 0.0463], ["As", 0.6319, 0.8827, 0.0399], ["As", 0.8822, 0.6251, 0.047], ["Ga", 0.9894, 0.2627, 0.0125], ["In", 0.264, 0.9609, 0.002], ["Ga", 0.9974, 0.7294, 0.995], ["In", 0.2871, 0.4962, 0.9989], ["Ga", 0.473, 0.2671, 0.0078], ["In", 0.8073, 0.9584, 0.9882], ["Ga", 0.5065, 0.7797, 0.9893], ["In", 0.7618, 0.4761, 0.0083], ["O", 0.8833, 0.0348, 0.931], ["O", 0.9813, 0.4293, 0.8144], ["O", 0.7159, 0.4835, 0.9428], ["Hf", 0.181, 0.1594, 0.9335], ["Hf", 0.5911, 0.0924, 0.5586], ["O", 0.5, 0.4316, 0.5061], ["O", 0.2548, 0.6689, 0.6145], ["O", 0.2931, 0.266, 0.5279], ["O", 0.4399, 0.7765, 0.5635], ["Tm", 0.5602, 0.9203, 0.839], ["O", 0.2239, 0.7793, 0.5303], ["O", 0.715, 0.9857, 0.5862], ["O", 0.7767, 0.2023, 0.6575], ["O", 0.4204, 0.9095, 0.9685], ["O", 0.2932, 0.0919, 0.6519], ["O", 0.0524, 0.5369, 0.5945], ["O", 0.4275, 0.7984, 0.8355], ["Hf", 0.1052, 0.8786, 0.808], ["Hf", 0.943, 0.3305, 0.7622], ["O", 0.8091, 0.7857, 0.6125], ["Hf", 0.2832, 0.3412, 0.7766], ["Tm", 0.22, 0.4868, 0.6225], ["O", 0.2893, 0.7439, 0.7121], ["O", 0.5322, 0.375, 0.895], ["O", 0.6322, 0.3979, 0.6902], ["O", 0.1231, 0.1815, 0.6036], ["Hf", 0.1744, 0.7431, 0.6664], ["O", 0.9648, 0.2126, 0.8113], ["Tm", 0.6601, 0.4925, 0.5456], ["Hf", 0.6241, 0.2583, 0.8608], ["Tm", 0.0766, 0.2989, 0.854], ["Tm", 0.3504, 0.3606, 0.9057], ["O", 0.892, 0.6631, 0.8198], ["Tm", 0.6812, 0.8873, 0.6403], ["O", 0.0577, 0.6218, 0.9597], ["Tm", 0.0329, 0.9428, 0.9095], ["Tm", 0.0671, 0.5936, 0.7965], ["O", 0.424, 0.4174, 0.7426], ["O", 0.7323, 0.8967, 0.8654], ["O", 0.1158, 0.3761, 0.659], ["O", 0.0667, 0.1101, 0.6816], ["O", 0.5013, 0.9775, 0.7818], ["O", 0.8218, 0.5475, 0.569], ["Hf", 0.5753, 0.55, 0.9085], ["Tm", 0.187, 0.0956, 0.7363], ["Hf", 0.0653, 0.1038, 0.5455], ["O", 0.4933, 0.5327, 0.5854], ["Hf", 0.8721, 0.889, 0.5613], ["O", 0.0285, 0.0125, 0.7631], ["O", 0.2093, 0.7357, 0.8012], ["O", 0.8474, 0.15, 0.7449], ["O", 0.3592, 0.973, 0.716], ["Hf", 0.9088, 0.6463, 0.6084], ["O", 0.1797, 0.9886, 0.9456], ["O", 0.3457, 0.1888, 0.7513], ["Hf", 0.7745, 0.3776, 0.6532], ["Hf", 0.1252, 0.6382, 0.5417], ["O", 0.7827, 0.3763, 0.5169], ["O", 0.2731, 0.5257, 0.9323], ["O", 0.011, 0.6808, 0.6626], ["Tm", 0.7913, 0.5055, 0.8189], ["O", 0.6679, 0.4017, 0.6068], ["O", 0.8561, 0.5306, 0.6565], ["O", 0.5391, 0.6744, 0.9485], ["O", 0.5045, 0.2327, 0.5784], ["O", 0.5516, 0.2865, 0.8065], ["O", 0.4465, 0.0106, 0.5962], ["O", 0.2325, 0.967, 0.786], ["O", 0.0159, 0.7892, 0.7607], ["Hf", 0.8182, 0.3581, 0.9222], ["Hf", 0.4267, 0.6771, 0.6118], ["O", 0.2612, 0.876, 0.6339], ["O", 0.819, 0.9212, 0.7704], ["O", 0.7326, 0.2148, 0.9147], ["O", 0.1838, 0.5686, 0.6857], ["O", 0.6512, 0.9776, 0.9456], ["Hf", 0.0159, 0.2489, 0.6483], ["O", 0.1342, 0.2705, 0.758], ["O", 0.2264, 0.5027, 0.7674], ["O", 0.9336, 0.8422, 0.9633], ["Hf", 0.3776, 0.4033, 0.5465], ["O", 0.8754, 0.3456, 0.9835], ["O", 0.9279, 0.3422, 0.6956], ["O", 0.4409, 0.5846, 0.8656], ["O", 0.6238, 0.5233, 0.7854], ["O", 0.641, 0.6004, 0.4884], ["O", 0.2565, 0.5165, 0.551], ["O", 0.647, 0.7779, 0.8048], ["Hf", 0.1401, 0.0101, 0.6333], ["O", 0.3529, 0.8971, 0.4789], ["O", 0.969, 0.4057, 0.9002], ["O", 0.0126, 0.5071, 0.5145], ["Hf", 0.812, 0.8119, 0.8189], ["Tm", 0.3558, 0.837, 0.7678], ["Hf", 0.4756, 0.0874, 0.7384], ["Hf", 0.601, 0.3736, 0.7545], ["O", 0.4841, 0.0132, 0.5188], ["O", 0.9931, 0.7467, 0.5644], ["O", 0.2253, 0.0234, 0.5655], ["O", 0.0816, 0.1258, 0.8852], ["O", 0.508, 0.8016, 0.6462], ["O", 0.3425, 0.3554, 0.609], ["O", 0.1369, 0.6337, 0.477], ["O", 0.9856, 0.5101, 0.7436], ["Tm", 0.2754, 0.705, 0.8631], ["Hf", 0.0135, 0.509, 0.6845], ["O", 0.6073, 0.196, 0.7319], ["O", 0.5555, 0.0823, 0.8808], ["O", 0.3539, 0.1671, 0.9242], ["O", 0.3871, 0.3641, 0.9757], ["O", 0.1359, 0.5781, 0.8631], ["Tm", 0.5077, 0.4055, 0.6377], ["Hf", 0.5377, 0.6471, 0.8162], ["O", 0.9074, 0.3316, 0.6098], ["O", 0.9494, 0.9332, 0.8391], ["O", 0.132, 0.0962, 0.4852], ["O", 0.0976, 0.1862, 0.9844], ["O", 0.2634, 0.3292, 0.8378], ["O", 0.0012, 0.9952, 0.5946], ["Hf", 0.3379, 0.5712, 0.7246], ["Hf", 0.3463, 0.9033, 0.5433], ["Hf", 0.7443, 0.0457, 0.8993], ["O", 0.1486, 0.8417, 0.8694], ["O", 0.5681, 0.0186, 0.6823], ["Hf", 0.4077, 0.951, 0.6542], ["O", 0.7791, 0.3739, 0.7685], ["O", 0.9948, 0.2519, 0.5335], ["O", 0.4071, 0.548, 0.6637], ["O", 0.6676, 0.6055, 0.8623], ["Hf", 0.8792, 0.0743, 0.8013], ["O", 0.7491, 0.3752, 0.8617], ["Hf", 0.1054, 0.5088, 0.9184], ["Hf", 0.733, 0.1063, 0.702], ["Tm", 0.33, 0.1692, 0.5908], ["O", 0.786, 0.8164, 0.5189], ["Hf", 0.4913, 0.0596, 0.9411], ["O", 0.1687, 0.3329, 0.9156], ["Hf", 0.9244, 0.4, 0.5504], ["O", 0.4354, 0.6615, 0.7649], ["O", 0.6771, 0.1461, 0.5123], ["O", 0.0841, 0.8933, 0.6803], ["Hf", 0.9518, 0.9088, 0.7228], ["O", 0.9552, 0.9905, 0.5152], ["O", 0.5563, 0.1732, 0.975], ["O", 0.7456, 0.1194, 0.8372], ["O", 0.8064, 0.9515, 0.6859]]}, "definitions": "The barrier for holes is the channel's valence edge less the insulator's, and that for electrons is the insulator's conduction edge less the channel's. By our own rule, the glass's valence edge passes over one filled level for every 20 anions, which in oxides usually puts it 0.2 to 0.7 eV under the highest, and with nitrogen can put it further. Its conduction edge passes over up to as many empty levels that are spread over fewer than ten atoms.", "run_times": ["r²SCAN and HSE06 on the channel's crystal in our DFT code (8 atoms): 279 s on 16 vCPUs (AMD EPYC).", "melt, quench and vibrations of the glass with PET-MAD, 6 runs (97 atoms): 1,733 to 1,949 s each on 4 vCPUs (AMD EPYC).", "r²SCAN relaxation of the glass in our DFT code, 6 runs (97 atoms): 218 to 363 s each on 16 vCPUs (Intel Xeon).", "levels of the glass in our DFT code, once with HSE06 and twice with dielectric-dependent PBE0, 6 runs (97 atoms): 447 to 944 s each on 16 vCPUs (AMD EPYC, Intel Xeon).", "melt and quench of the insulator on the channel with PET-MAD, 10 runs (234 atoms): 416 to 1,401 s each on 16 vCPUs (AMD EPYC, Intel Xeon).", "r²SCAN relaxation of the stack in our DFT code, 10 runs (234 atoms): 412 to 1,398 s each on 16 vCPUs (Intel Xeon)."]}